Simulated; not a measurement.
{"formula": "Cu2PSe4", "space_group": "I-42m", "property": "Bader charges", "method": {"name": "r²SCAN, with Bader's analysis of the density", "program": "our DFT code", "known_error": "In our tests on over 100 crystals, our DFT code's and VASP's mean charges of an element differed by 0.01 e in the median, and by about 0.3 e at most, in perchlorates, where our DFT code's match a calculation with all the electrons."}, "notes": ["A Bader charge is not an oxidation state: in a salt it's usually smaller, and in an alloy it also counts how the atoms share the space.", "Our own script averages the atoms' charges, and gives any maximum of the density on a bond between two like atoms of a non-metal or metalloid to those atoms.", "Electrons between the atoms, as in an electride, count as an atom's unless the density has a maximum there."], "structure": {"cell": {"a": 5.679, "c": 9.779}, "sites": [["Cu", "4d", 0, 0.5, 0.25], ["P", "2a", 0, 0, 0], ["Se", "8i", 0.238, 0.238, 0.1197]], "relaxed_in": "r²SCAN", "starting_structure": "a calculated one from the Open Quantum Materials Database"}, "values": {"mean_charges_e": {"Cu": 0.47, "P": 0.47, "Se": -0.35}, "mean_basin_volumes_Å3": {"Cu": 14.7, "P": 15.4, "Se": 28.2}}, "ground_state": {"method": "r²SCAN", "program": "our DFT code", "energy_above_hull_meV_per_atom": 0, "magnetic_order": "none"}, "run_times": {"this_property": ["Our DFT code, r²SCAN single point with Bader charges (7 atoms, 600 k-points): 30 s on 4 vCPUs (AMD EPYC)."]}}